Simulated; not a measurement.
{"formula": "Ba3MgZn", "space_group": "Cmcm", "property": "optical response and colour of a metal", "method": {"name": "r²SCAN", "program": "dft", "known_error": "In our tests on 21 metals, its reflectance near 633 nm missed the measured one by 4 percentage points in the median, but by 19 to 28 in copper, TiN and AuAl₂, and in an earlier test by 38 in VN."}, "notes": ["The spectrum is that of independent particles, without local fields or spin–orbit coupling. The free electrons' damping isn't calculated, but taken as 0.1 eV. The transitions between bands are smeared by 0.1 eV, and their lifetimes, which would smooth peaks and dips, are left out.", "A reflectance is a flat surface's at normal incidence, and the colour is that of its mirror reflection in daylight. They and ε are means over polarisations. The film is free-standing and has that mean ε, and the sunlight is AM1.5G. The sphere is far smaller than the wavelength, and a value for a range is a mean over photon energy. The dip is the lowest clear local minimum from 390 to 750 nm, and its place is only rough.", "Local fields would change ε most for light polarised perpendicular to its layers.", "The lowest plasmon is taken as the first energy at which ε₁ rises through zero with an ε₂ under 2, or under 5 if that zero is sharp. The strongest peak of energy loss can lie far higher."], "structure": {"cell": {"a": 6.035, "b": 23.882, "c": 6.033}, "sites": [["Ba", "4c", 0, 0.0763, 0.25], ["Ba", "4c", 0, 0.2499, 0.25], ["Ba", "4c", 0, 0.4229, 0.25], ["Mg", "4c", 0, 0.8398, 0.25], ["Zn", "4c", 0, 0.6581, 0.25]], "relaxed_in": "r²SCAN", "starting_structure": "a calculated one from the Alexandria database"}, "values": {"unscreened_plasma_energy_of_free_electrons_eV": 2.89, "least_unscreened_plasma_energy_over_polarisations_eV": 1.95, "polarisation_of_plasmon_and_onset": "along c", "lowest_plasmon_eV": 7.65, "interband_onset_eV": null, "reflectance_percent": {"450 nm": 52, "550 nm": 55, "633 nm": 50, "650 nm": 53}, "permittivity_at_633_nm": {"ε1": -3.5, "ε2": 9.2}, "dip_in_reflectance": {"wavelength_nm": 610, "reflectance_percent": 49}, "interband_ε2": {"0.5 eV": 42, "0.75 eV": 36, "1 eV": 26, "1.25 eV": 17, "1.5 eV": 14, "2 eV": 9.3, "3 eV": 4.8, "5 eV": 2.0}, "plasmonic_quality_−ε1/ε2_at_633_nm": 0.38, "colour_CIELAB": {"L*": 78, "a*": -4, "b*": 2, "C*": 4}, "sunlight_absorbed_by_an_opaque_piece_percent": 42, "daylight_through_a_10_nm_film_percent": 41, "width_of_hyperbolic_range_eV": 0.0, "absorption_of_a_small_sphere_in_water_um2_per_um3": {"400 to 700 nm": 37, "700 to 1350 nm": 8.5}, "mean_interband_ε2_from_800_to_2500_nm": 26}, "ground_state": {"method": "r²SCAN", "program": "dft", "energy_above_hull_meV_per_atom": 52, "magnetic_order": "none"}, "notes_on_the_results": {"notes": ["The free electrons' plasma energy is 2.89 eV (3.3 along a, 1.9 along b and 3.3 along c). The plasmon is given for light polarised along c, where the crystal conducts best. With the transitions between bands, the lowest plasmon lies at 7.65 eV, where that polarisation's ε₁ rises through zero and ε₂, with the free electrons' part, is 0.56. By axis, the lowest plasmons are: 7.67 eV along a, 7.71 eV (a zero at 0.35 eV is too damped) along b and 7.65 eV along c.", "Up to 8 eV, the mean ε₂ of the transitions between bands has a local peak of 1.7 at 5.9 eV. For light polarised along c, the ε₂ of the transitions between bands is already over 1 at 0.3 eV, the lowest energy that is looked at, so no onset is given. A clear window, in which it stays under 1 just above the plasmon, is looked for only where the plasmon lies under 5 eV.", "At 633 nm, depending on the polarisation, it reflects 54% along a, 45% along b and 52% along c, a contrast of 9 points.", "Between 0.5 and 5 eV, a small sphere of it in water absorbs with its most prominent peak at 4.88 eV, where its cross-section for each volume is 154 μm² per μm³ and ε is −2.0 + 2.2i for the polarisation that absorbs most. The sphere's plasmon needs ε₁ near −3.5 and a small ε₂.", "From 0.35 eV to 0.70 eV, ε₁ is negative for one polarisation and positive for another. But to count as hyperbolic it has to be larger in size than ε₂ in both, and no such range is 0.05 eV wide. Within that stretch it comes nearest at 0.52 eV, where ε is −32 + 42i along a, 9.2 + 55i along b and −31 + 43i along c."]}, "run_times": {"this_property": ["r²SCAN single point with independent-particle optics (10 atoms, 144 k-points, 72-point k-mesh for the optics, 196 bands, k·p interpolation between the k-points): 3.1 min on 4 vCPUs (AMD EPYC)."]}}